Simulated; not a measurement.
{"formula": "C14H18", "space_group": "P2_1/c", "property": "orbital make-up of the electronic states", "method": {"name": "r²SCAN+rVV10, with Löwdin's projections of the states", "program": "our DFT code", "known_error": "In our tests on 61 crystals, our DFT code and VASP agreed within 0.05 eV on a centre and 1 point on a share nine times in ten, but another choice of orbitals often changes a share by 10 to 60% of itself, and typically moves a centre by 0.1 eV, or by 0.3 for an early metal's d and 0.7 for a metal's p."}, "notes": ["Our DFT code projects the states on free atoms' orbitals, made orthogonal by Löwdin's method, and our own script averages over energy, so counts and shares are approximate.", "A shell's centre is the mean energy of the middle 80% of its filled states, over all its element's atoms, and its marks are the means around their 10% and 90% points. Its count includes its share of the bonds, so a formally empty shell has one too.", "Energies are from the valence-band top, and states are counted down to −12 eV, or −17 for C 2p. A shell may have gaps between its marks, so its centre is a mean and needn't be a level. Weight in a distant band can pull a mark far out, and the centre too.", "The shares of the highest filled and the lowest empty state are means over any states that are degenerate with them. Those within 0.3 eV can differ, since a flatter band nearby can outweigh that state.", "The rest of the states lies in shells that aren't named, such as most elements' outer s, or in no orbital, as between the atoms.", "The remaining notes are on the crystal's structure and ground state.", "In a crystal of molecules, the gap in r²SCAN+rVV10 was typically 35 to 45% narrower than by G₀W₀ in our tests."], "structure": {"cell": {"a": 9.001, "b": 5.25, "c": 11.755, "beta": 112.45}, "sites": [["C", "4e", 0.0536, 0.1067, 0.4935], ["C", "4e", 0.1366, 0.2463, 0.7233], ["C", "4e", 0.1458, 0.235, 0.6116], ["C", "4e", 0.2713, 0.0597, 0.274], ["C", "4e", 0.2829, 0.0828, 0.1466], ["C", "4e", 0.3147, 0.6177, 0.5678], ["C", "4e", 0.4316, 0.0978, 0.1179], ["H", "4e", 0.0207, 0.7494, 0.0719], ["H", "4e", 0.0602, 0.1534, 0.7632], ["H", "4e", 0.1359, 0.0332, 0.4527], ["H", "4e", 0.2347, 0.6294, 0.7931], ["H", "4e", 0.2395, 0.6146, 0.4704], ["H", "4e", 0.3495, 0.6942, 0.107], ["H", "4e", 0.3781, 0.1203, 0.3522], ["H", "4e", 0.4373, 0.2579, 0.5537], ["H", "4e", 0.4543, 0.5543, 0.3086]], "relaxed_in": "r²SCAN+rVV10", "starting_structure": "a measured one from the Crystallography Open Database"}, "values": {"filled_shells": {"C 2p": {"electrons_per_atom": 3.1, "centre_eV": -4.61, "lower_mark_eV": -10.5, "upper_mark_eV": -1.0}, "H 1s": {"electrons_per_atom": 0.7, "centre_eV": -5.77, "lower_mark_eV": -10.2, "upper_mark_eV": -2.2}}, "shares_within_0.3_eV_of_the_valence_band_top_percent": {"C 2p": 91, "H 1s": 8, "the rest": 1}, "shares_within_0.3_eV_of_the_conduction_band_bottom_percent": {"C 2p": 74, "H 1s": 14, "the rest": 12}, "shares_of_the_highest_filled_state_percent": {"C 2p": 92, "H 1s": 7, "the rest": 1}, "shares_of_the_lowest_empty_state_percent": {"C 2p": 70, "H 1s": 16, "the rest": 14}}, "ground_state": {"method": "r²SCAN+rVV10", "program": "our DFT code", "energy_above_hull_meV_per_atom": 247, "magnetic_order": "none"}, "notes_on_the_results": {"notes": ["The remaining notes are on the crystal's structure and ground state.", "Its volume ends 7% smaller than in the measured structure from which it began. The calculation leaves out thermal and zero-point expansion."]}, "run_times": {"this_property": ["Our DFT code, r²SCAN+rVV10 single point with density of states (64 atoms, 45 k-points, 385-point k-mesh for the density of states): 73 s on 16 vCPUs (AMD EPYC)."]}}